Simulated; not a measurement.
{"formula": "Fe2As3", "space_group": "R-3c", "property": "magnetic moments under pressure", "method": {"name": "r²SCAN, from cells of slightly less and more volume with the shape and atoms relaxed, at 0 K", "program": "dft", "known_error": "In our tests of r²SCAN on three strongly magnetic metals, the net moment's fall with pressure was within 12% of the measured one in two of them, but three times too small in YFe₂, and in 29 crystals whose d ln m/d ln V was 1 or more, another meta-GGA found no magnetic order in half, and typically differed by a factor of two in the rest."}, "notes": ["The remaining notes are on the crystal's structure and ground state.", "r²SCAN puts the magnetic metals Cr, Fe and Co too low in energy beside many of their compounds, so one that has been made can seem unstable, most of all where that element is among its competing phases.", "r²SCAN can give a metal moments that are too large, or that the real one lacks, and can choose the wrong order."], "values": {"log_moment_slope_with_log_volume": 2.5, "hydrostatic_bulk_modulus_GPa": 102}, "structure": {"cell": {"a": 5.979, "c": 15.41}, "sites": [["Fe", "12c", 0, 0, 0.1644], ["As", "18e", 0.3426, 0, 0.25]], "relaxed_in": "r²SCAN", "starting_structure": "a guess, made by putting other elements into a known structure and scaling its cell"}, "ground_state": {"method": "r²SCAN", "program": "dft", "energy_above_hull_meV_per_atom": 110, "magnetic_order": "antiferromagnetic"}, "notes_on_the_results": {"notes": ["With 2% less and more volume (steps of 0.02 in ln V), and the shape and atoms relaxed, in the same magnetic order, the pressure changes by +2.17 and −1.92 GPa, which is a bulk modulus of 102 GPa. Each 1% of volume changes a by 0.32% and c by 0.36%.", "The integral of the spin density's size, which is 0.80 μB per atom, changes by −4.89% when squeezed and by +5.12% when stretched, so d ln m/d ln V is 2.50."]}, "run_times": {"this_property": ["r²SCAN relaxation in a fixed cell, 5 runs (10 atoms, 9×9×9 k-mesh, spin-polarised): from 19 s (4 steps) to 56 s (3 steps) on 16 vCPUs, summing to 2.9 min."]}}